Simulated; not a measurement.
{"formula": "NaTaVO5", "space_group": "C2/c", "property": "relaxed structure and formation energy", "method": {"name": "r²SCAN+U (U = 1 eV on V)", "program": "dft", "known_error": "On oxides and halides with a U in our tests, it missed measured formation enthalpies by 0.03 eV per atom and volumes by 1% on average. Its competing phases and elements may have used any of our builds. Put on one zero, their energies agreed within 0.13 meV per atom in nine of ten, but about one magnetic run in fifty ended in another state."}, "notes": ["A learned potential took the relaxation's first steps, and DFT finished it. No distortion of lower symmetry was looked for, except any that an order of spins or orbitals brings, so the crystal may be unstable against one.", "The values with spin–orbit coupling rest on a further run, with no atom moved and the spins started along c. All the others leave it out.", "The hull is built from a list of measured and predicted phases of these elements, in the same method. Most of those were relaxed by a learned potential and then loosely by DFT, which in a few left the potential's cell as it was.", "The energies of the metals with a U, and of O₂, F₂ and Cl₂, each have a shift that is fitted to measured formation enthalpies.", "A label such as O1 counts that element's sites, in the structure's order.", "The formation energy is relative to bcc Na, bcc Ta, V's fitted energy and O₂'s fitted energy.", "Our list of phases has no other structure of this formula, so none was compared.", "In our tests on six oxides and oxyhalides of Ti or V with one d electron, the gap in r²SCAN with a U was 0.1 to 0.7 eV too narrow in three, but about 0.8 too wide in the three whose measured gaps are only 0.1 to 0.2 eV.", "r²SCAN+U can choose the wrong magnetic order, or give one to a crystal that really has none.", "A U can give moments to a compound with one d electron that really has none, as it does the metal SrVO₃, and VO₂, whose ions really pair."], "caution": "Some of these results are doubtful; see the notes after them.", "structure": {"cell": {"a": 6.742, "b": 9.106, "c": 7.418, "beta": 112.99}, "sites": [["Na", "4e", 0, 0.3246, 0.25], ["Ta", "4a", 0, 0, 0], ["V", "4e", 0, 0.6767, 0.25], ["O", "4e", 0, 0.0672, 0.25], ["O", "8f", 0.0902, 0.2008, 0.6089], ["O", "8f", 0.1904, 0.4456, 0.9154]], "relaxed_in": "r²SCAN+U (U = 1 eV on V)", "before_relaxation": {"source": "a calculated one from the Alexandria database", "space_group": "C2/c", "cell": {"a": 6.958, "b": 9.194, "c": 7.538, "beta": 113.44}, "sites": [["Na", "4e", 0, 0.3209, 0.25], ["Ta", "4a", 0, 0, 0], ["V", "4e", 0, 0.6733, 0.25], ["O", "4e", 0, 0.063, 0.25], ["O", "8f", 0.079, 0.2034, 0.6011], ["O", "8f", 0.1941, 0.451, 0.9092]]}}, "values": {"formation_energy_eV_per_atom": -2.737, "energy_above_hull_meV_per_atom": 62, "band_gap_eV": 0.84, "gap_is_direct": false, "least_direct_gap_eV": 0.99, "density_g_per_cm3": 5.3, "volume_Å3_per_atom": 13.1, "magnetic_order": "antiferromagnetic", "kind_of_order_is_decided_in_this_method": true, "net_moment_μB_per_formula_unit": 0.0, "formation_energy_with_spin_orbit_eV_per_atom": -2.735, "band_gap_with_spin_orbit_eV": 0.84, "dimensions_of_bonding": 3, "is_polar": false, "nearest_neighbours_Å": {"V–O": 1.78, "Ta–O": 1.95, "Na–O": 2.34}, "neighbours": {"Na": "7 O at 2.34 to 2.73 Å", "Ta": "6 O (2 at 1.95, 2 at 1.99 and 2 at 2.00 Å) [TaO₆ octahedron]", "V": "4 O (2 at 1.78 and 2 at 1.79 Å) [VO₄ tetrahedron, angles 102 to 118°]", "O1": "2 Ta at 1.95 Å (143° apart) and 1 Na at 2.34 Å", "O2": "1 V at 1.79 Å, 1 Ta at 2.00 Å (V–O–Ta 133°) and 2 Na at 2.55 and 2.73 Å", "O3": "1 V at 1.78 Å, 1 Ta at 1.99 Å (V–O–Ta 139°) and 1 Na at 2.51 Å"}, "shortest_distances_of_other_pairs_Å": {"Na–V": 3.21, "Ta–V": 3.48, "Na–Ta": 3.49, "Ta–Ta": 3.71}, "lowest_mixture_of_other_formulas": [{"formula": "Na3V5O12", "space_group": "Ia-3d", "share_of_atoms": 0.417, "formation_energy_eV_per_atom": -2.457, "structure_is_from": "Alexandria"}, {"formula": "Na2Ta4O11", "space_group": "R-3c", "share_of_atoms": 0.354, "formation_energy_eV_per_atom": -3.09, "structure_is_from": "the Materials Project"}, {"formula": "TaVO4", "space_group": "I4_1md", "share_of_atoms": 0.125, "formation_energy_eV_per_atom": -2.959, "structure_is_from": "the Materials Project"}, {"formula": "NaTaO3", "space_group": "Pnma", "share_of_atoms": 0.104, "formation_energy_eV_per_atom": -2.987, "structure_is_from": "the Materials Project"}], "energy_above_that_mixture_meV_per_atom": 62}, "notes_on_the_results": {"notes": ["Through its 7 O, Na shares edges with 2 Na, 4 Ta and 1 V, and corners with 4 V. Through its 6 O, Ta shares edges with 4 Na, and corners with 2 Ta (Ta–O–Ta 143°) and 4 V. Through its 4 O, V shares an edge with 1 Na, and corners with 4 Na and 4 Ta.", "Occupations of the d shells' natural orbitals, out of 1 for each spin, with U = 1 eV on V: V, majority 0.96, 0.32, 0.28, 0.27, 0.25 and minority 0.28, 0.26, 0.24, 0.21, 0.14.", "The electrons with a U may settle in several states, and this is the lowest that a search found in this cell.", "The band gap is indirect, from the zone-boundary point k = (0, 1, 0.5) to Γ. The least direct gap lies at Γ. Here k is in the reciprocal axes of the conventional cell."]}, "run_times": {"relaxation_and_ground_state": ["The learned potential PET-OMat, first guess at the structure, which DFT may not use (16 atoms): 14 s on 4 vCPUs (AMD EPYC).", "r²SCAN+U single point, 8 runs (16 atoms): from 13 s (24 k-points, spin-polarised, light settings) to 40 s (63 k-points, spin-polarised, light settings) on 4 vCPUs (Intel Xeon), summing to 2.9 min.", "r²SCAN+U single point, 13 runs (spin-polarised): from 10 s (16 atoms, 96 k-points, light settings) to 54 s (64 atoms, 24 k-points, light settings) on 16 vCPUs (Intel Xeon), summing to 6.1 min.", "r²SCAN+U search for the lowest filling of the orbitals, 2 runs (16 atoms, 18 k-points, spin-polarised, light settings): 28 to 85 s each on 4 vCPUs (Intel Xeon).", "r²SCAN+U relaxation (16 atoms, 100 k-points, spin-polarised, 8 steps): 18 s on 16 vCPUs (Intel Xeon).", "r²SCAN+U single point with band energies, 3 runs (16 atoms, spin-polarised): from 17 s (63 k-points, bands at 12 k-points) to 55 s (192 k-points, bands at 174 k-points) on 16 vCPUs (Intel Xeon), summing to 96 s.", "r²SCAN+U+SOC single point with band energies (16 atoms, 63 k-points, bands at 12 k-points): 59 s on 16 vCPUs (Intel Xeon).", "Together these used 2.7 vCPU-hours."]}}